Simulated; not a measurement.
{"series": "Rh(CH2CHCH2)(CO)2* → Rh(CO)2* + CH2CHCH2* on Rh(111)", "what_changes": "the layer that covers the face", "about": "These values are gathered from the members' own records, and the series may have further members that aren't given here. A pair of members is compared in the methods that have both. The methods disagree on it if two put it in opposite orders, each by more than any stated margin, and it's otherwise too close to tell if one is within that margin. Signs are counted likewise. A percentage is null where the mean size is within the margin. Agreement between methods doesn't show that they're right.", "quantities": [{"quantity": "the top above the free molecule, in eV", "methods_and_checks": ["Plane-wave PAW DFT. rev-vdW-DF2 made the structures and vibrations, from starts that learned potentials proposed, and r²SCAN+rVV10, optB88-vdW and RPBE are single points on those structures. optB88-vdW is close kin to rev-vdW-DF2, so their agreement shows little. RPBE has no dispersion, so it binds large fragments too weakly, to the slab and to each other. A star marks what is adsorbed. Energies are electronic, with no zero-point energy unless they say so. PET-MAD ran with D3 dispersion. A covered cell keeps its whole layer, and no barrier to getting through that is counted. Against 15 barriers of small molecules on Ru, Rh, Ir and NiAl, derived from measurements (three are those of functionals that match molecular beams, one of them RPBE), the mean absolute error was 0.41 eV (46% of the mean size) in rev-vdW-DF2, 0.50 (55%) in r²SCAN+rVV10, 0.35 (39%) in optB88-vdW and 0.16 (18%) in RPBE. On average rev-vdW-DF2 put the 7 from the gas 0.56 eV (77%) too low, the 5 splittings on the surface 0.29 eV (31%) too low and the 3 recombinations 0.28 eV (22%) too high. In rev-vdW-DF2, 29 differences between them of over 0.2 eV (0.87 on average) were 58% off, and 86% had the right sign. So rev-vdW-DF2 missed our pass mark (0.2 eV and 25%, with differences under 50% off and 85% right in sign). RPBE met it. Trends between faces are barely tested. No measured case had a halogen, a precursor or a large ligand, or was on Mo or a silicide. That check is of clean faces. Among spectators only two values were checked, water's binding among O on Ru and CO's barrier to burning among O on Rh (with 0.44 of a layer, against the measured 0.5), and the mean absolute error was 0.18 eV (20% of the mean size) in rev-vdW-DF2, 0.33 (37%) in r²SCAN+rVV10, 0.18 (21%) in optB88-vdW and 0.27 (30%) in RPBE. These are too few for a pass."], "members": [{"member": "none", "rev-vdW-DF2": -2.73, "r²SCAN+rVV10": -3.28, "optB88-vdW": -2.64, "RPBE": -0.7}, {"member": "CH2CHCH2*, 2 in the cell, or 2.0 a nm²", "note": "The reactants are still whole on both sides of this saddle, so it only changes how they're bound. Its own record lists doubts. ", "rev-vdW-DF2": -2.19, "r²SCAN+rVV10": -2.73, "optB88-vdW": -2.11, "RPBE": 0.42}, {"member": "NH*, 6 in the cell, or 6.0 a nm²", "note": "The reactants are still whole on both sides of this saddle, so it only changes how they're bound. Its own record lists doubts. ", "rev-vdW-DF2": -1.06, "r²SCAN+rVV10": -1.62, "optB88-vdW": -1.06, "RPBE": 1.28}, {"member": "O*, 8 in the cell, or 7.9 a nm²", "note": "Its own record lists doubts. ", "rev-vdW-DF2": -0.26, "r²SCAN+rVV10": -0.84, "optB88-vdW": -0.24, "RPBE": 2.21}, {"member": "H*, 10 in the cell, or 9.9 a nm²", "note": "Its own record lists doubts.", "rev-vdW-DF2": -1.42, "r²SCAN+rVV10": -1.86, "optB88-vdW": -1.5, "RPBE": 0.34}], "agreement": {"margin": 0.05, "all methods but RPBE": {"on_each_member's_sign": {"agree": 5, "disagree": 0}, "on_each_pair's_order": {"agree": 10, "disagree": 0}}, "all methods": {"on_each_member's_sign": {"agree": 1, "disagree": 4}, "on_each_pair's_order": {"agree": 9, "disagree": 1}}, "r²SCAN+rVV10 against rev-vdW-DF2": {"on_each_member's_sign": {"agree": 5, "disagree": 0}, "on_each_pair's_order": {"agree": 10, "disagree": 0}, "mean_difference": -0.534, "mean_absolute_difference_as_percent_of_the_mean_size": 34.9, "mean_absolute_difference_in_changes_between_members_as_percent_of_their_mean_size": 4.9}, "optB88-vdW against rev-vdW-DF2": {"on_each_member's_sign": {"agree": 5, "disagree": 0}, "on_each_pair's_order": {"agree": 10, "disagree": 0}, "mean_difference": 0.022, "mean_absolute_difference_as_percent_of_the_mean_size": 3.5, "mean_absolute_difference_in_changes_between_members_as_percent_of_their_mean_size": 6.9}, "RPBE against rev-vdW-DF2": {"on_each_member's_sign": {"agree": 1, "disagree": 4}, "on_each_pair's_order": {"agree": 9, "disagree": 1}, "mean_difference": 2.24, "mean_absolute_difference_as_percent_of_the_mean_size": 146.3, "mean_absolute_difference_in_changes_between_members_as_percent_of_their_mean_size": 35.3}}}]}